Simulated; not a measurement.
{"formula": "W3MoTe2Se6", "space_group": "P-6m2", "property": "band gap under pressure", "method": {"name": "r²SCAN+rVV10, from cells of slightly less and more volume with the shape and atoms relaxed, at 0 K", "program": "dft", "known_error": "In our tests of r²SCAN on nine mostly stiff crystals without moments, the gap's dE/d ln V was on average 1.0 eV from the measured one and its dE/dP 7 meV per GPa, though a soft crystal's error per GPa can be many times that."}, "notes": ["Its molecules, chains or layers are only weakly bound to one another, so the modulus, and any slope per GPa, is rough.", "The remaining notes are on the crystal's structure and ground state.", "The ground state's two gaps alone don't show whether spin–orbit coupling has inverted the bands.", "Without spin–orbit coupling, a narrow gap in r²SCAN+rVV10 of a compound of Sb, Te, Hg or Tl can be too wide as well as too narrow.", "With spin–orbit coupling a gap in r²SCAN+rVV10 is usually too narrow, unless the bands are inverted, so it needn't be nearer the real one than the gap without."], "caution": "Some of these results are doubtful; see the notes after them.", "values": {"gap_slope_with_pressure_meV_per_GPa": 54.2, "gap_slope_with_log_volume_eV": -2.08, "least_direct_gap_slope_with_log_volume_eV": -2.08, "hydrostatic_bulk_modulus_GPa": 38.3}, "structure": {"cell": {"a": 3.357, "c": 26.837}, "sites": [["W", "1a", 0, 0, 0], ["W", "2h", "1/3", "2/3", 0.2573], ["Mo", "1b", 0, 0, 0.5], ["Te", "2h", "1/3", "2/3", 0.0698], ["Se", "2g", 0, 0, 0.196], ["Se", "2g", 0, 0, 0.3186], ["Se", "2h", "1/3", "2/3", 0.4389]], "relaxed_in": "r²SCAN+rVV10", "starting_structure": "a calculated one from the Alexandria database"}, "ground_state": {"method": "r²SCAN+rVV10", "program": "dft", "energy_above_hull_meV_per_atom": 45, "band_gap_eV": 0.61, "band_gap_with_spin_orbit_eV": 0.39, "magnetic_order": "none"}, "notes_on_the_results": {"notes": ["With 2% less and more volume (steps of 0.02 in ln V), and the shape and atoms relaxed, the pressure changes by +0.86 and −0.68 GPa, which is a bulk modulus of 38.3 GPa. Each 1% of volume changes a by 0.13% and c by 0.74%.", "The r²SCAN+rVV10 gap changes by +42 meV when squeezed and by −42 meV when stretched, so dE/d ln V is −2.08 eV and dE/dP is 54.2 meV per GPa.", "The gap stays direct, so the least direct gap has nearly the same slope.", "Spin–orbit coupling may invert the bands, and these values, which leave it out, could then be far off.", "The remaining notes are on the crystal's structure and ground state.", "Another structure of this formula, one from the Materials Project in space group P-6m2 too but with its atoms arranged differently, lies 20 meV per atom below the crystal."]}, "run_times": {"this_property": ["r²SCAN+rVV10 relaxation in a fixed cell, 5 runs (12 atoms, 242 k-points): from 11 s (1 step) to 56 s (4 steps) on 16 vCPUs, summing to 2.1 min.", "r²SCAN+rVV10 single point with band energies, 3 runs (12 atoms, 162 k-points): from 7 s (bands at 33 k-points) to 21 s (bands at 32 k-points) on 16 vCPUs, summing to 37 s.", "Together these used 43 vCPU-minutes."]}}